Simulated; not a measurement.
{"formula": "ScAmO3", "space_group": "Pnma", "property": "magnetic ordering temperature, exchange couplings and magnons", "method": {"name": "r²SCAN fit to collinear orders' energies, with a classical Monte Carlo", "program": "The DFT code and UppASD 6.0.2", "known_error": "Our tests had too few crystals with such spins to give its error."}, "notes": ["The couplings are from the energies of collinear orders, with the relaxed crystal held. 20 runs were made, in cells of up to 40 atoms. The k-meshes have 36 to 72 points.", "The Curie–Weiss temperature is much rougher than an ordering temperature, and can have the wrong sign where couplings compete.", "With the same couplings, quantum spins S would have mean-field and Curie–Weiss temperatures (S + 1)/S times as large as these classical ones.", "The remaining notes are on the crystal's structure and ground state.", "Nearly all the compounds of Am from which the hull is built are copies of like elements' compounds, so a missing competing phase is likelier than usual.", "A partly filled 5f shell has several states in r²SCAN, and a calculation can end in one that is up to 0.1 eV per atom above the lowest, with another gap and another ranking of the magnetic orders. In our tests against measurement, r²SCAN bound trivalent americium too weakly, by about 0.8 eV for each Am atom, and tetravalent by 0.4. So it can make americium divalent where it really isn't.", "The ground state's moments on americium are the spins alone, without the orbital moments that spin–orbit coupling brings. In trivalent americium, the usual kind, the orbital moment cancels the spin, so americium may really have no moment.", "r²SCAN puts the filled 5f levels of americium too high and the empty ones too low, so the real gap may be much wider than r²SCAN's, as it was by 1.5 to 2 eV in our tests of three dioxides.", "r²SCAN can choose the wrong magnetic order, or give one to a crystal that really has none."], "structure": {"cell": {"a": 5.759, "b": 7.973, "c": 5.596}, "sites": [["Sc", "4a", 0, 0, 0], ["Am", "4c", 0.0471, 0.25, 0.4968], ["O", "4c", 0.4609, 0.25, 0.5996], ["O", "8d", 0.1843, 0.5473, 0.6832]], "relaxed_in": "r²SCAN", "starting_structure": "a guess, made by putting other elements into another crystal's structure, with its cell estimated from like compounds, by learned potentials and a fit to DFT's volumes"}, "values": {"curie_temperature_K": null}, "ground_state": {"method": "r²SCAN", "program": "dft", "energy_above_hull_meV_per_atom": 10, "magnetic_order": "ferromagnetic"}, "notes_on_the_results": {"notes": ["Because of the f moments of Am, none of the figures below is given as a value.", "They are fitted to E = −Σ J e·e over pairs of unit vectors, so a positive J favours parallel spins. There are 11 couplings, out to 8.0 Å, which take in those of longer bonds. Of the couplings, 2 are too small to tell from none, and taken as none. The fit has no separate term for 3 bonds within that reach, the shortest at 6.92 Å, so their couplings are either missing or taken in by others. The fit misses the energies by 0.02 meV per spin, where those energies span 7.5 meV per spin. The spins are Am 6.0 μB, by the orders' net moments. Spin–orbit coupling is left out, and the functional describes the f moments of Am badly, so what follows may be far from the truth.", "The chief couplings in meV, each with the first atom's number of such neighbours: Am–Am +0.68 (2 at 3.99 Å), +0.86 (2 at 4.02 Å), −0.15 (2 at 4.04 Å), +1.20 (4 at 5.40 Å), +0.59 (2 at 5.60 Å), +0.34 (2 at 5.76 Å), +0.34 (4 at 5.95 Å), −0.06 (2 at 6.57 Å), −0.11 (2 at 6.86 Å).", "All of one atom's couplings add up to: Am +10.4 meV.", "In the model this order is stable against every small turn, so no spiral, canting or other order lies lower.", "In a classical Monte Carlo (UppASD) it orders at 33 K, against 40 K in mean field. The Curie–Weiss temperature is +40 K for these classical spins.", "Magnons, by UppASD's linear spin-wave theory without anisotropy: their band is 5.2 meV wide, and the stiffness D of ħω = Dq² is 14 meV Å², the geometric mean of three principal values that run from 11 to 20. That is an exchange stiffness A of 0.54 pJ/m."]}, "run_times": {"this_property": ["r²SCAN single point, 17 runs (spin-polarised): from 25 s (20 atoms, 72 k-points) to 86 s (40 atoms, 40 k-points) on 16 vCPUs (Intel Xeon), summing to 14 min.", "r²SCAN single point, 3 runs (20 atoms, 72 k-points, spin-polarised): 40 to 58 s each on 4 vCPUs (AMD EPYC), summing to 2.6 min.", "UppASD, classical Heisenberg Monte Carlo temperature scan with the model's ground state and spin waves (4 spins and 44 couplings per cell, supercells of some thousands of spins): 16 s on 16 vCPUs (Intel Xeon).", "Together these used 4.1 vCPU-hours."]}}